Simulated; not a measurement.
{"formula": "Na2Al2Se3S", "space_group": "C2", "property": "electric field gradients and quadrupole couplings", "method": {"name": "r²SCAN+rVV10", "program": "dft", "known_error": "In our tests on 74 crystals, 83 quadrupole couplings of various elements lay typically 10% from the measured ones, and within 25% four times in five, though small ones can be far off."}, "notes": ["The gradients are for atoms at rest. Vzz is the tensor's principal value of largest size. A coupling is the size of eQVzz/h, for the isotope's tabulated quadrupole moment Q (Stone, IAEA, INDC(NDS)-0833, 2021). A site's number counts its element's sites in the structure's order.", "The remaining notes are on the crystal's structure and ground state.", "The gap in r²SCAN+rVV10 is typically 20 to 30% too narrow, by our tests."], "caution": "Some of these results are doubtful; see the notes after them.", "structure": {"cell": {"a": 11.161, "b": 6.575, "c": 6.498, "beta": 124.13}, "sites": [["Na", "4c", 0.1131, 0, 0.8555], ["Al", "4c", 0.1219, 0.5162, 0.3776], ["Se", "2a", 0, 0.325, 0], ["Se", "4c", 0.2502, 0.2656, 0.6936], ["S", "2b", 0, 0.6949, 0.5]], "relaxed_in": "r²SCAN+rVV10", "starting_structure": "a calculated one from the Open Quantum Materials Database"}, "values": {"sites": {"Na": {"Vzz_1e21_V_per_m2": 1.06, "asymmetry": 0.22, "isotope": "23Na", "quadrupole_coupling_size_MHz": 2.65, "highest_NQR_line_MHz": 1.34}, "Al": {"Vzz_1e21_V_per_m2": 1.29, "asymmetry": 0.38, "Vzz_axis": "at 69° to its shortest bond (to S)", "isotope": "27Al", "quadrupole_coupling_size_MHz": 4.58, "highest_NQR_line_MHz": 1.34}, "Se1": {"Vzz_1e21_V_per_m2": 14.5, "asymmetry": 0.92}, "Se2": {"Vzz_1e21_V_per_m2": 13.3, "asymmetry": 0.78}, "S": {"Vzz_1e21_V_per_m2": 6.34, "asymmetry": 0.84, "isotope": "33S", "quadrupole_coupling_size_MHz": 10.6, "highest_NQR_line_MHz": 5.92}}}, "ground_state": {"method": "r²SCAN+rVV10", "program": "dft", "energy_above_hull_meV_per_atom": 6, "magnetic_order": "none"}, "notes_on_the_results": {"notes": ["By Löwdin's projections, Al's p orbital along the axis of Vzz holds 0.54 electrons, and the two across it 0.56 each on average. These counts move charge from anions to cations, so they compare only between sites with like neighbours, and to about 0.03 electron. In our tests an imbalance of under 0.2 electron followed the gradient poorly.", "Where the asymmetry is near 1, Vzz's sign and axis say little."]}, "run_times": {"this_property": ["r²SCAN+rVV10 single point with electric field gradients (8 atoms, 192 k-points): 44 s on 4 vCPUs (Intel Xeon).", "r²SCAN+rVV10 single point (8 atoms, 192 k-points): 38 s on 4 vCPUs (Intel Xeon).", "Together these used 5.5 vCPU-minutes."]}}